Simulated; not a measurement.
{"formula": "PdCu2Au", "space_group": "Pmmn", "property": "Bader charges", "method": {"name": "r²SCAN, with Bader's analysis of the density", "program": "our DFT code", "known_error": "In our tests on over 100 crystals, our DFT code's and VASP's mean charges of an element differed by 0.01 e in the median, and by about 0.3 e at most, in perchlorates, where our DFT code's match a calculation with all the electrons."}, "notes": ["A Bader charge is not an oxidation state: in a salt it's usually smaller, and in an alloy it also counts how the atoms share the space.", "Our own script averages the atoms' charges, and gives any maximum of the density on a bond between two like atoms of a non-metal or metalloid to those atoms.", "Electrons between the atoms, as in an electride, count as an atom's unless the density has a maximum there.", "The values leave out spin–orbit coupling."], "caution": "The crystal's structure or ground state is in some doubt; see the notes after the results.", "values": {"mean_charges_e": {"Pd": -0.2, "Cu": 0.31, "Au": -0.42}, "mean_basin_volumes_Å3": {"Pd": 15.7, "Cu": 10.8, "Au": 18.0}}, "structure": {"origin_choice": 2, "cell": {"a": 4.383, "b": 5.729, "c": 4.405}, "sites": [["Pd", "2a", 0.25, 0.25, 0.2206], ["Cu", "4e", 0.25, 0, 0.7165], ["Au", "2b", 0.25, 0.75, 0.22]], "relaxed_in": "r²SCAN", "starting_structure": "a calculated one from the Open Quantum Materials Database"}, "ground_state": {"method": "r²SCAN", "program": "our DFT code", "energy_above_hull_meV_per_atom": 13, "magnetic_order": "none"}, "notes_on_the_results": {"notes": ["The remaining notes are on the crystal's structure and ground state.", "The crystal lies 13 meV per atom above another structure of this formula, one from OQMD in space group I4/mmm."]}, "run_times": {"this_property": ["Our DFT code, r²SCAN single point with Bader charges (8 atoms, 768 k-points): 52 s on 4 vCPUs (Intel Xeon)."]}}